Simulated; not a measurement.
{"formula": "LaZnPO", "space_group": "P4/nmm", "property": "surface energy and band edges", "of": {"face": "(1 0 2)", "termination": "ZnO, with P at 0.53 Å beneath it as cut"}, "method": {"name": "r²SCAN on a slab, with HSE06 for the band edges that are marked so", "program": "dft", "known_error": "In our tests on ten faces, ionisation energies were on average 0.4 eV off in HSE06 and 0.8 in r²SCAN, and up to 1.1 and 1.7 too low (MgO), and seven faces' affinities 0.3 and 0.4 eV off on average, and up to 0.9 and 1.2; the surface energy is untested."}, "notes": ["The band edges are the crystal's own, and leave out the face's states in the gap.", "The cut breaks 8.3 La–P (3.36 Å), 4.1 La–O (2.37 Å) and 4.1 Zn–P (2.48 Å) bonds per nm², besides 4.1 Zn–Zn (2.85 Å) contacts, for the two new faces together.", "The slab is bare and stoichiometric. A learned potential (PET-OMat) chose its cut and starting positions, from which r²SCAN relaxed it, with its middle held. A reconstruction may have been missed."], "structure": {"origin_choice": 2, "cell": {"a": 4.028, "c": 8.94}, "sites": [["La", "2c", 0.25, 0.25, 0.3608], ["Zn", "2a", 0.75, 0.25, 0], ["P", "2c", 0.25, 0.25, 0.8388], ["O", "2b", 0.75, 0.25, 0.5]], "relaxed_in": "r²SCAN", "starting_structure": "a calculated one from the Materials Project", "slab": {"atoms": 48, "thickness_A": 18.0, "surface_cell": {"a": 4.03, "b": 12.03, "gamma": 90.0}}}, "values": {"surface_energy_J_per_m2": 0.72, "ionisation_energy_eV": 4.03, "electron_affinity_eV": 3.12, "ionisation_energy_hse06_eV": 4.25, "electron_affinity_hse06_eV": 2.82, "gap_at_face_eV": 0.76, "filled_surface_states_above_valence_top_eV": 0.15, "tensile_surface_stress_averaged_over_directions_N_per_m": 1.5, "outer_atoms_move_out_from_slab_middle_A": {"Zn": -0.31, "O": -0.02}}, "ground_state": {"method": "r²SCAN", "program": "dft", "energy_above_hull_meV_per_atom": 0, "magnetic_order": "none"}, "notes_on_the_results": {"notes": ["The remaining notes are on the crystal's structure and ground state.", "At its size, the gap in r²SCAN is typically 20 to 40% too narrow, by our tests, and can be under half the real one."]}, "run_times": {"this_property": ["The learned potential PET-OMat, first guess at the structure, which DFT may not use (8 atoms): 9 s on 4 vCPUs (Intel Xeon).", "The learned potential PET-OMat, screening and relaxations of candidate slabs, 3 runs (at most 128 atoms): from 31 s (1 face) to 2.2 min (13 faces) on 16 vCPUs, summing to 3.4 min.", "r²SCAN relaxation in a fixed cell, 2 runs (cell with vacuum): 14 s (32 atoms, 12 k-points, 5 steps) and 16 s (24 atoms, 18 k-points, 6 steps) on 16 vCPUs (AMD EPYC).", "r²SCAN single point, 4 runs: from 6 s (8 atoms, 252 k-points) to 60 s (32 atoms, 21 k-points, cell with vacuum) on 4 vCPUs, summing to 1.7 min.", "r²SCAN relaxation in a fixed cell, 6 runs (cell with vacuum): from 19 s (24 atoms, 18 k-points, 6 steps) to 39 s (48 atoms, 12 k-points, 4 steps) on 16 vCPUs (AMD EPYC), summing to 2.7 min.", "r²SCAN single point, 6 runs (cell with vacuum): from 14 s (24 atoms, 21 k-points) to 26 s (48 atoms, 21 k-points) on 16 vCPUs (AMD EPYC), summing to 1.9 min.", "r²SCAN single point, 5 runs: from 12 s (8 atoms, 252 k-points) to 32 s (32 atoms, 8 k-points, cell with vacuum) on 4 vCPUs (AMD EPYC), summing to 1.9 min.", "r²SCAN single point with band energies, 4 runs (cell with vacuum): from 37 s (40 atoms, 28 k-points, bands at 26 k-points) to 52 s (48 atoms, 21 k-points, bands at 21 k-points) on 16 vCPUs (AMD EPYC), summing to 2.9 min.", "r²SCAN single point with band energies, 2 runs (8 atoms, bands at 1 k-point): 8 s (147 k-points) and 8 s (128 k-points) on 4 vCPUs (AMD EPYC).", "HSE06 single point with band energies (8 atoms, 147 k-points, bands at 2 k-points): 22 s on 16 vCPUs (AMD EPYC).", "HSE06 single point, 4 runs (8 k-points, cell with vacuum): from 33 s (24 atoms) to 72 s (32 atoms) on 16 vCPUs (AMD EPYC), summing to 3.0 min.", "Together these used 4.2 vCPU-hours.", "These runs were for 4 cuts of its faces together."]}}